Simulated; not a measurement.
{"formula": "Cr3O8", "space_group": "Pnnm", "property": "electric field gradients and quadrupole couplings", "method": {"name": "r²SCAN+U (U = 1 eV on Cr)", "program": "dft", "known_error": "In our tests on 74 crystals, none a known magnet or with a U, 83 quadrupole couplings lay typically 10% from the measured ones, but small ones can be far off, and in four salts with nearly degenerate d orbitals Fe's Mössbauer splittings were mostly 1.6 to 3 times too large."}, "notes": ["The gradients are for atoms at rest. Vzz is the tensor's principal value of largest size. A coupling is the size of eQVzz/h, for the isotope's tabulated quadrupole moment Q (Stone, IAEA, INDC(NDS)-0833, 2021). A site's number counts its element's sites in the structure's order.", "The gradients are those of the magnetic state, whose order, uneven filling of the orbitals or slight distortion can give a site a gradient or an asymmetry that the structure's symmetry forbids. Where it makes a site's atoms differ, the largest is given. An NQR line leaves out the hyperfine field of that order, which would split it.", "The remaining notes are on the crystal's structure and ground state.", "r²SCAN+U can choose the wrong magnetic order, or give one to a crystal that really has none."], "caution": "The crystal's structure or ground state is in some doubt; see the notes after the results.", "structure": {"cell": {"a": 7.147, "b": 7.988, "c": 5.355}, "sites": [["Cr", "2a", 0, 0, 0], ["Cr", "4g", 0.3042, 0.3195, 0], ["O", "4g", 0.0971, 0.2259, 0], ["O", "4g", 0.4636, 0.1876, 0], ["O", "8h", 0.1743, 0.943, 0.246]], "relaxed_in": "r²SCAN+U (U = 1 eV on Cr)", "starting_structure": "a calculated one from the Alexandria database"}, "values": {"sites": {"Cr1": {"Vzz_1e21_V_per_m2": -6.66, "asymmetry": 0.28, "isotope": "53Cr", "quadrupole_coupling_size_MHz": 24.2, "highest_NQR_line_MHz": 12.2}, "Cr2": {"Vzz_1e21_V_per_m2": -0.9, "asymmetry": 0.21, "isotope": "53Cr", "quadrupole_coupling_size_MHz": 3.28, "highest_NQR_line_MHz": 1.65}, "O1": {"Vzz_1e21_V_per_m2": 4.7, "asymmetry": 0.4, "Vzz_axis": "towards a neighbouring Cr", "isotope": "17O", "quadrupole_coupling_size_MHz": 2.91, "highest_NQR_line_MHz": 0.847}, "O2": {"Vzz_1e21_V_per_m2": 1.07, "asymmetry": 0.35, "Vzz_axis": "along c", "isotope": "17O", "quadrupole_coupling_size_MHz": 0.66, "highest_NQR_line_MHz": 0.193}, "O3": {"Vzz_1e21_V_per_m2": 5.08, "asymmetry": 0.67, "Vzz_axis": "at 12° to its shortest bond (to Cr)", "isotope": "17O", "quadrupole_coupling_size_MHz": 3.15, "highest_NQR_line_MHz": 0.879}}}, "ground_state": {"method": "r²SCAN+U", "program": "dft", "energy_above_hull_meV_per_atom": 54, "magnetic_order": "ferromagnetic"}, "notes_on_the_results": {"notes": ["By Löwdin's projections, O1's p orbital along the axis of Vzz holds 1.50 electrons, and the two across it 1.62 each on average; O2's p orbital along the axis of Vzz holds 1.47 electrons, and the two across it 1.48 each on average; O3's p orbital along the axis of Vzz holds 1.50 electrons, and the two across it 1.62 each on average. These counts move charge from anions to cations, so they compare only between sites with like neighbours, and to about 0.03 electron. In our tests an imbalance of under 0.2 electron followed the gradient poorly.", "The remaining notes are on the crystal's structure and ground state.", "The electrons with a U may settle in several states, and this is the lowest that a search found in this cell.", "In our tests on oxides of tetravalent or pentavalent Cr, so narrow a gap in r²SCAN with a U was typically a quarter of HSE06's. So it may be several times too narrow, though the only one that we could set against measurement was too wide."]}, "run_times": {"this_property": ["r²SCAN+U single point with electric field gradients (22 atoms, 192 k-points, spin-polarised): 46 s on 16 vCPUs (AMD EPYC).", "r²SCAN+U single point (22 atoms, 192 k-points, spin-polarised): 49 s on 16 vCPUs (AMD EPYC).", "Together these used 25 vCPU-minutes."]}}